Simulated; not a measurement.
{"formula": "Y2TiO5", "space_group": "Pnma", "property": "vacancy", "of": {"defect": "Y vacancy", "site": ["Y", "4c", 0.1363, 0.25, 0.5563], "charge": 0}, "method": {"name": "r²SCAN supercell, relaxed in a fixed cell", "program": "dft", "known_error": "In 25 pure metals the vacancy's energy was 0.3 eV from the measured one on average and up to 1.1 eV off, and five vacancies other than O's in compounds with a gap were 0.2 to 1.1 eV too low; no alloy or metallic compound was checked, and of magnetic compounds only two oxides, whose O vacancies were 0.3 and 0.9 eV too high."}, "notes": ["It is in a supercell of 96 atoms that repeats every 10.3 Å.", "In the compound the chemical potential of Y is at most its element's, and wherever it is lower, the vacancy costs less by as much.", "Only the neutral defect was calculated, though in a crystal with a gap a charged one may cost less.", "An element's sites are numbered in the order in which the structure lists them.", "The remaining notes are on the crystal's structure and ground state.", "In a wide-gap oxide of Ti, V, Nb, Ta, Mo or W, the gap in r²SCAN is typically 0 to 15% below the measured edge of absorption, by our tests."], "caution": "Some of these results are doubtful; see the notes after them.", "structure": {"cell": {"a": 10.34, "b": 3.687, "c": 11.242}, "sites": [["Y", "4c", 0.1158, 0.25, 0.2232], ["Y", "4c", 0.1363, 0.25, 0.5563], ["Ti", "4c", 0.1735, 0.25, 0.8809], ["O", "4c", 0.0063, 0.25, 0.846], ["O", "4c", 0.2248, 0.25, 0.0429], ["O", "4c", 0.256, 0.25, 0.7299], ["O", "4c", 0.2653, 0.25, 0.3836], ["O", "4c", 0.4944, 0.25, 0.1052]], "relaxed_in": "r²SCAN", "starting_structure": "a calculated one from the Materials Project"}, "values": {"formation_energy_with_its_atom_put_in_its_element_eV": 14.09, "the_same_with_no_atom_moved_eV": 15.67, "element_as": "hcp Y (space group P6_3/mmc, ferromagnetic in r²SCAN, unlike the real metal; the moments lower that metal by about 40 meV per Y atom)", "change_of_net_moment_muB": 1.0}, "ground_state": {"method": "r²SCAN", "program": "dft", "energy_above_hull_meV_per_atom": 0, "magnetic_order": "none"}, "notes_on_the_results": {"notes": ["Of the sites that DFT relaxed, the cheapest is Y2.", "Relaxing moves the nearest atoms: 7 O by between 0.87 Å inwards and 0.42 Å outwards. That counts only the distance from the site, and the whole move is up to 1.59 Å. The distances that shorten by 0.4 Å or more, to under 3.6 Å, are 1 O–O from 2.87 to 1.34 Å, 1 O–Y from 4.40 to 3.22 Å, 1 O–Y from 4.82 to 3.56 Å, 1 O–O from 3.82 to 3.15 Å, 1 O–O from 3.82 to 3.32 Å and 1 O–O from 4.77 to 3.58 Å.", "The crystal's gap in r²SCAN is 3.86 eV, and the vacancy leaves 1.0 empty states in it, about 1.3 eV above the valence band. Its filled levels lie up to about 0.2 eV above the valence band.", "Many real oxides, nitrides and halides trap a hole on one or two anions beside a cation's vacancy, and a functional without exact exchange tends to spread it. So such a vacancy's empty levels may lie much deeper in the gap, and nothing here shows that it is a shallow acceptor.", "A learned potential (PET-OMat) gave DFT its first guesses. It also pushed the atoms around this vacancy to look for other minima, and the lowest that it reached in that way led DFT to a higher form. Eight further starting structures for DFT had a new bond between two of the vacancy's anions. One of those gave the lowest form. Also relaxed: Y1 from a starting structure with bonded anions, 0.10 eV higher (its largest move is O's 1.62 Å, its shortest new contact is O–O at 1.34 Å and its highest filled level lies about 0.3 eV above the valence band); Y2 from a starting structure with bonded anions, 0.13 eV higher (its largest move is O's 1.50 Å and its shortest new contact is O–O at 1.34 Å); Y1 from a starting structure with bonded anions, 0.32 eV higher (its largest move is O's 1.44 Å and its shortest new contact is O–O at 1.34 Å); Y2 from a pushed guess, 0.33 eV higher; Y2 from its first guess, 0.43 eV higher; Y1 from a pushed guess, 0.57 eV higher; Y1 from its first guess, 0.78 eV higher; Y1 from a starting structure with bonded anions, 1.03 eV higher."]}, "run_times": {"this_property": ["The learned potential PET-OMat, relaxations of a supercell with a vacancy (95 atoms, 2 defect positions): 3.0 min on 16 vCPUs (AMD EPYC).", "r²SCAN relaxation in a fixed cell, 29 runs (4 k-points): from 27 s (96 atoms, 6 steps) to 2.3 min (95 atoms, spin-polarised, 11 steps) on 16 vCPUs (AMD EPYC), summing to 36 min.", "r²SCAN single point, 40 runs: from 7 s (32 atoms, 81 k-points) to 3.6 min (95 atoms, 3×3×3 k-mesh, spin-polarised) on 16 vCPUs (AMD EPYC), summing to 33 min.", "r²SCAN single point (32 atoms, 12 k-points): 11 s on 4 vCPUs (AMD EPYC).", "Together these used 19 vCPU-hours.", "Its runs, timed or not, include those on the perfect crystal, but not any shared ones behind its element's energy."]}}